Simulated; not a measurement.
{"property": "formation energy and charge levels of a defect in a 2D semiconductor or insulator", "host": "monolayer PtSe₂ (1T)", "formula": "PtSe2", "defect": "an adatom of Ta", "symbol": "Ta_ad", "series": ["Adatoms on monolayer PtSe₂, with what is put in changing", "Monolayers with Ta as an adatom, with the host changing"], "method": "Plane-wave PAW DFT in our DFT code, on a free-standing monolayer that repeats only in its plane, with no symmetry and no vibrations. r²SCAN+rVV10 made 93 rough relaxations in a cell of 36 sites at one k-point, from different sites, remade bonds, random moves and net spins, and from the lowest neutral shapes among 120 relaxations in a learned potential. The search had no starts from the learned potential PET-MAD. In 3,051 other cases its starts gave a neutral form over 0.1 eV (4% of a typical gap) below the other first starts' in 1.0%, and such a form of another defect in 2.4%. That test covered only neutral states. r²SCAN+rVV10 relaxed the lowest few at each charge in the main cell of 75 sites at Γ, and HSE06, which has no dispersion here, relaxed the lowest few of those, and each charge's shape at the next. r²SCAN+rVV10 also tried HSE06's lowest. rev-vdW-DF2 relaxed only r²SCAN+rVV10's lowest, or failing that HSE06's. Each of these three functionals has its own lattice, which is held. Forces were brought under 0.025 eV/Å. The charges from −2 to +2 were tried. The screened hybrid is a single point on HSE06's structure. It is r²SCAN with a share of exact exchange that follows the sheet's calculated screening, from 6% at short range to 100% at long range. Spin–orbit coupling is only in the values that name it, which are single points with any moment along the normal. Each listed charge's lowest state in the main cell was tested by our DFT code's search for lower electronic states. A charged cell is corrected to a lone defect by our own form of the dielectric-slab correction (after Komsa and others, Phys. Rev. X 4, 031044), with r²SCAN+rVV10's static polarisabilities and the far atoms' potentials.", "lab_check_and_known_error": "This kind missed its lab check for levels, sites and ionisation energies, and passed it for the type of doping. The levels were measured by tunnelling in Mo and W dichalcogenides on substrates, while these sheets are free, and are themselves uncertain by 0.1 to 0.35 eV. With spin–orbit shifts added, HSE06's one-electron levels missed 21 measured depths by 0.30 eV on average (14% of the gap, against a mark of 10%), mostly by being shallower, and ordered 87% of clearly different pairs rightly. Its charge transition levels missed 12 by 0.29 eV (15%), the screened hybrid's by 0.27 (14%), and both ordered only 55% rightly. HSE06 had the measured type of doping in 24 of 26 cases, and the site, shape or spin in 10 of 14, some of them measured on thicker crystals, and two hosts' ionisation energies missed by 3% on average. Before doubtful measurements were set aside those were 25 of 29, 10 of 15 and, for three hosts, 6%. No formation energy was checked against a measurement. In r²SCAN+rVV10, and mostly in Mo and W dichalcogenides, a cell about twice as large moved formation energies and levels by 0.02 eV on average (under 1% of the mean energy or gap), though a shallow carrier's can move by 0.2. In that functional VASP repeated 49 formation energies to 0.02 eV on average (0.7% of their mean size), and 99 levels to under 0.01 eV (0.3% of the gap). In 59 cases from across this kind, a search with three times the starts found an HSE06 state that was over 0.1 eV lower (4% of a typical gap) at 10 of 195 charges, by up to 0.85 eV, though at none in a Mo or W dichalcogenide.", "definitions": "A defect counts as named while its guests stay near their sites and no other atom leaves its own by most of a bond. Other defects of the same atoms, such as swaps, weren't searched in full. Charge transition levels are thermodynamic, between the lowest shapes and spins found at each charge, and include the weakly screened energy of charging a sheet in vacuum. Of the band gaps, only the screened hybrid's and G₀W₀'s have that energy too, so a level just beyond another method's edge (a negative depth) can be inside a free sheet's gap. The screened hybrid's depths can be a few tenths of an eV too large, as its gap is mostly wider than G₀W₀'s and lacks spin–orbit coupling. A substrate or a dielectric would narrow the gap, and make donors and acceptors shallower. A carrier spreads over the cell if its mean weight on the outer half of the atoms is over 60% of that on all. A charge that is only such a carrier isn't counted, and a method that doesn't hold a charge has no value for its levels. A defect that is positive at mid-gap acts as a donor, and one that is negative as an acceptor, while a neutral one may still be a deep trap. There two charges are given where a level lies within 0.1 eV, and a neutral defect's spread carrier counts as given up. The screening length is 2π times the in-plane polarisability. One-electron levels are Kohn–Sham eigenvalues above that method's valence band, aligned by the far atoms with no charge correction. They're among the ten bands on either side of the last filled one, less those that spread over the cell. Without spin or spin–orbit coupling each holds two electrons. HSE06's solid reservoirs have r²SCAN+rVV10's cells, which are scaled to its own minimum unless they hold layers, chains or molecules. In a limit that is rich in one of the host's elements, the monolayer sets the other's, and no further compound is considered. A method in which the monolayer is unstable against its elements has no such limits. Heights count from the bent sheet, and nearest atoms are in Å from the defect's middle, with z along the normal. Moments are Hirshfeld's. A small v is a vacancy.", "notes": ["HSE06 suits metals poorly, so its formation energies that rest on metallic Pt are less sure, though the levels don't rest on that. In HSE06, r²SCAN+rVV10 and rev-vdW-DF2 that metal has a cohesion of about 4.9, 6.1 and 5.9 eV an atom.", "In HSE06 and r²SCAN+rVV10 neutral Ta_ad is metastable, since the same atoms are lower as another defect, which is described at the end. No barrier between them was calculated, and no other neutral value is of that form.", "In HSE06 the level to the charge +2 lies well inside the valence band, and isn't listed.", "At the charge -1, HSE06 didn't hold a further electron at the defect, though a run held it with the same atoms as another defect.", "At the charge -2 the atoms ended in HSE06 as another defect than when neutral, or didn't settle, so the levels and the stable charges leave it out."], "host_values": {"lattice_constants_Å": {"HSE06": [3.692], "r²SCAN+rVV10": [3.684], "rev-vdW-DF2": [3.719]}, "bonds_in_HSE06_Å": {"Pt–Se": [2.5]}, "band_gap_eV": {"HSE06": 1.98, "screened hybrid": 2.47, "r²SCAN+rVV10": 1.57, "rev-vdW-DF2": 1.3, "r²SCAN+rVV10 with spin–orbit coupling": 1.4, "G₀W₀ from r²SCAN, on HSE06's structure": 2.35}, "valence_band_from_the_vacuum_eV": {"HSE06": -6.13, "screened hybrid": -6.44, "r²SCAN+rVV10": -5.95, "rev-vdW-DF2": -5.86, "r²SCAN+rVV10 with spin–orbit coupling": -5.75}, "static_screening_length_in_r²SCAN+rVV10_Å": 45.9, "formation_energy_eV_per_formula_unit": {"HSE06": -1.55, "r²SCAN+rVV10": -1.06, "rev-vdW-DF2": -0.88}}, "formation_energy_when_neutral_eV": {"caution": "Some of these results are doubtful; see the notes after them.", "from bcc Ta": {"HSE06": 1.52, "r²SCAN+rVV10": 1.54, "rev-vdW-DF2": 1.49}, "notes_on_the_results": {"caution": ["In HSE06 the neutral adatom has moved one of the sheet's atoms 1.6 Å off its site, so this isn't a plain adatom's value. In r²SCAN+rVV10 and rev-vdW-DF2 a carrier spreads over the cell, unlike in HSE06. At the charge 0 the same atoms were 0.8 eV lower as another defect, in HSE06, which isn't counted."]}}, "energy_released_as_the_free_neutral_atom_joins_the_sheet_eV": {"HSE06": 6.05, "r²SCAN+rVV10": 6.76, "rev-vdW-DF2": 6.76}, "charge_with_the_Fermi_level_at_mid_gap": {"HSE06": "0", "screened hybrid": "+1 or 0"}, "charge_transition_levels": [{"transition": "(+1/0)", "caution": "Some of these results are doubtful; see the notes after them.", "from_the_vacuum_eV": {"HSE06": -5.27, "screened hybrid": -5.3, "r²SCAN+rVV10": -5.3, "rev-vdW-DF2": -5.36, "r²SCAN+rVV10 with spin–orbit coupling": -5.29}, "above_the_valence_band_eV": {"HSE06": 0.86, "screened hybrid": 1.14, "r²SCAN+rVV10": 0.65, "rev-vdW-DF2": 0.5, "r²SCAN+rVV10 with spin–orbit coupling": 0.46}, "below_the_conduction_band_eV": {"HSE06": 1.12, "screened hybrid": 1.33, "r²SCAN+rVV10": 0.92, "rev-vdW-DF2": 0.8, "r²SCAN+rVV10 with spin–orbit coupling": 0.93}, "notes_on_the_results": {"caution": ["In HSE06 the neutral adatom has moved one of the sheet's atoms 1.6 Å off its site, so this isn't a plain adatom's value. In r²SCAN+rVV10, rev-vdW-DF2 and r²SCAN+rVV10 with spin–orbit coupling a carrier spreads over the cell, unlike in HSE06. At the charge 0 the same atoms were 0.8 eV lower as another defect, in HSE06, which isn't counted."]}}], "agreement_of_the_methods": "HSE06, r²SCAN+rVV10 and rev-vdW-DF2 agree on the sign of the formation energy from the elements, and span 0.05 eV, or 3% of the largest. HSE06, screened hybrid and rev-vdW-DF2 disagree on its charge at mid-gap, though a level lies close to there. From the vacuum, the 4 functionals' (+1/0) levels span 0.09 eV, or 5% of HSE06's gap.", "states": [{"charge": 1, "method": "HSE06", "net_spin_μB": 0, "structure": "One Se lies 1.28 Å outwards and 0.78 Å sideways from a site of Se, with 1 Ta at 2.34 Å and 1 Pt at 2.69 Å. From it, that site's other neighbours are 2 Pt at 3.89 Å. One Ta lies 0.07 Å outwards and 1.20 Å sideways from a site of Se, with 4 Se at 2.34, 2.66 (×2) and 2.89 Å and 4 Pt at 2.48 (×2), 3.37 and 3.49 Å.", "Bader_charges_e": ["Se -0.57", "Ta +1.85"], "one_electron_levels_in_the_gap_eV": {"HSE06": ["0.17 (×2): filled, 76% on Se, 19% on Pt, 6% on Ta", "1.46: empty, 51% on Se, 34% on Pt, 15% on Ta", "1.81: empty, 54% on Se, 35% on Pt, 11% on Ta"], "r²SCAN+rVV10 with spin–orbit coupling": ["0.00 (×2): filled", "0.11 (×2): filled", "0.88 (×2): empty", "1.17 (×2): empty", "1.25 (×2): empty", "1.38 (×2): empty"]}, "charge_correction_eV": 0.75, "nearest_atoms": ["Se -0.79 0.46 2.67", "Ta 0.92 -0.53 1.42", "Pt -1.95 1.13 0.33", "Pt 1.85 1.21 -0.08", "Pt -0.12 -2.21 -0.08", "Se 1.77 -3.05 1.49", "Se 3.53 0.00 1.49", "Se 1.74 -1.01 -1.32", "Se -0.16 2.14 -1.09", "Se -1.93 -0.93 -1.09", "Se -1.97 3.36 1.46", "Se -3.90 0.03 1.46", "Pt 3.59 -2.07 0.05", "Se 1.80 3.26 1.29", "Se -1.92 -3.19 1.29"]}, {"charge": 0, "method": "HSE06", "net_spin_μB": 1, "structure": "One Se lies 1.32 Å outwards and 0.82 Å sideways from a site of Se, with 1 Ta at 2.35 Å and 1 Pt at 2.70 Å. From it, that site's other neighbours are 2 Pt at 3.90 and 3.96 Å. One Ta lies 0.08 Å outwards and 1.15 Å sideways from a site of Se, with 4 Se at 2.35, 2.56, 2.69 and 2.89 Å and 4 Pt at 2.49 (×2), 3.38 and 3.45 Å. Of the host's atoms, these have drawn apart: Pt–Se from 2.50 to 3.05 Å. The sheet bends by 0.2 Å across the cell.", "largest_moments_μB": ["Pt 0.35", "Se 0.32", "Ta 0.07"], "Bader_charges_e": ["Se -0.62", "Ta +1.85"], "one_electron_levels_in_the_gap_eV": {"HSE06": ["0.16: up, filled, 73% on Se, 20% on Pt, 6% on Ta", "0.21: up, filled, 71% on Se, 23% on Pt, 6% on Ta", "1.68: up, empty, 55% on Se, 35% on Pt, 10% on Ta", "1.80: up, empty, 55% on Se, 35% on Pt, 9% on Ta", "0.17: down, filled, 74% on Se, 20% on Pt, 6% on Ta", "0.24: down, filled, 71% on Se, 22% on Pt, 7% on Ta", "1.82: down, empty, 56% on Se, 36% on Pt, 8% on Ta"], "r²SCAN+rVV10 with spin–orbit coupling": ["0.06 (×2): filled", "0.16 (×2): filled", "1.15: empty", "1.23 (×2): empty", "1.38: empty"]}, "nearest_atoms": ["Se -0.80 0.47 2.76", "Ta 0.88 -0.55 1.48", "Pt -1.93 1.13 0.40", "Pt 1.87 1.19 0.01", "Pt -0.12 -2.23 -0.06", "Se 3.40 -0.08 1.68", "Se 1.74 -3.10 1.53", "Se 1.76 -1.01 -1.24", "Se -0.13 2.13 -1.02", "Se -1.91 -0.92 -1.05", "Se -1.95 3.37 1.52", "Se -3.89 0.01 1.50", "Pt 3.58 -2.08 0.14", "Se 1.85 3.27 1.33", "Se -1.92 -3.22 1.30"], "next_states_found": [{"higher_by_eV": {"HSE06": 0.04}, "net_spin_μB": 1, "structure": "One Se lies 1.31 Å outwards and 0.77 Å sideways from a site of Se, with 1 Ta at 2.35 Å and 1 Pt at 2.70 Å. From it, that site's other neighbours are 2 Pt at 3.92 Å. One Ta lies 1.18 Å sideways from a site of Se, with 4 Se at 2.35, 2.63 (×2) and 2.86 Å and 4 Pt at 2.48 (×2), 3.35 and 3.46 Å. The sheet bends by 0.2 Å across the cell."}]}], "lowest_neutral_shapes_of_the_search": [{"method": "r²SCAN+rVV10, roughly, in the small cell", "above_the_lowest_eV": 0.0, "net_spin_μB": 1, "structure": "One Se lies 1.27 Å outwards and 0.77 Å sideways from a site of Se, with 1 Ta at 2.36 Å and 1 Pt at 2.72 Å. From it, that site's other neighbours are 2 Pt at 3.88 Å. One Ta lies 1.20 Å sideways from a site of Se, with 4 Se at 2.36, 2.65 (×2) and 2.89 Å and 4 Pt at 2.47 (×2), 3.33 and 3.50 Å."}, {"method": "r²SCAN+rVV10, roughly, in the small cell", "above_the_lowest_eV": 0.94, "net_spin_μB": 1, "structure": "One Ta lies 1.18 Å from the sheet's middle plane, in a hollow, with 4 Se at 2.48 (×2), 2.55 and 2.57 Å and 3 Pt at 2.47, 2.58 and 2.86 Å. Of the host's atoms, these have drawn apart: Pt–Se from 2.51 to 3.55 Å and Pt–Se from 2.51 to 3.63 Å."}, {"method": "r²SCAN+rVV10, roughly, in the small cell", "above_the_lowest_eV": 1.12, "net_spin_μB": 1, "structure": "One Ta lies 0.10 Å beyond the sheet's outer plane of atoms, in line with a site of Se on the sheet's far side along the normal, with 4 Se at 2.47, 2.49 (×2) and 2.52 Å and 3 Pt at 2.68 (×2) and 2.73 Å. Of the host's atoms, these have drawn apart: Pt–Se from 2.51 to 3.51 Å (×2)."}, {"method": "r²SCAN+rVV10, roughly, in the small cell", "above_the_lowest_eV": 1.45, "net_spin_μB": 3, "structure": "One Ta lies 1.30 Å from the sheet's middle plane, in line with a site of Se on the sheet's far side along the normal, with 4 Se at 2.46, 2.50 (×2) and 2.52 Å and 3 Pt at 2.62, 2.69 and 2.79 Å. Of the host's atoms, these have drawn apart: Pt–Se from 2.51 to 3.30 Å, Pt–Se from 2.51 to 3.38 Å and Pt–Se from 2.51 to 3.40 Å."}], "the_same_neutral_atoms_as_another_defect": {"lower_by_eV": {"HSE06": 0.76, "r²SCAN+rVV10": 0.75}, "method": "HSE06", "net_spin_μB": 1, "structure": "One Pt lies 1.84 Å along the normal and 0.79 Å sideways from a site of Pt, with 2 Se at 2.38 Å and 1 Ta at 2.47 Å. From it, that site's other neighbours are 4 Se at 3.20, 3.30, 4.34 and 4.37 Å. One Ta lies 0.22 Å along the normal and 0.54 Å sideways from a site of Pt, with 5 Se at 2.45 (×2), 2.51, 2.72 and 3.47 Å and 3 Pt at 2.47 and 3.23 (×2) Å."}, "run_times": ["r²SCAN+rVV10 single point in our DFT code (36 atoms): 16 s on 4 vCPUs (AMD EPYC).", "r²SCAN+rVV10 rough relaxations of the search, up to eight in turn, in our DFT code, 18 runs (37 atoms): 90 to 6,774 s each on 4 vCPUs (AMD EPYC 9755).", "relaxations with a learned potential, and not DFT (37 atoms): 5 s on one shared H100.", "r²SCAN+rVV10 single point in our DFT code, 5 runs (75 to 76 atoms): 33 to 229 s each on 16 vCPUs (AMD EPYC, AMD EPYC 9755, Intel Xeon 6975P-C).", "r²SCAN+rVV10 relaxation in our DFT code, 12 runs (76 atoms): 134 to 1,555 s each on 16 vCPUs (AMD EPYC 9755).", "HSE06 single point in our DFT code (75 atoms): 15 s on one H200.", "HSE06 relaxation in our DFT code, 14 runs (76 atoms): 12 to 27 s each on one H100.", "r²SCAN+rVV10 search for a lower electronic state in our DFT code, 4 runs (76 atoms): 426 to 521 s each on 16 vCPUs (AMD EPYC 9755).", "HSE06 search for a lower electronic state in our DFT code, 4 runs (76 atoms): 25 to 45 s each on one H100.", "screened hybrid single point in our DFT code (75 atoms): 23 s on one H200.", "screened hybrid single point with a search for a lower electronic state in our DFT code, 3 runs (76 atoms): 40 to 89 s each on one H100.", "rev-vdW-DF2 single point in our DFT code (75 atoms): 21 s on 16 vCPUs (AMD EPYC).", "rev-vdW-DF2 relaxation with a search for a lower electronic state in our DFT code, 3 runs (76 atoms): 89 to 285 s each on 16 vCPUs (AMD EPYC 9755).", "r²SCAN+rVV10 spin–orbit single point in our DFT code (75 atoms): 12 s on one H100.", "r²SCAN+rVV10 spin–orbit single point with a search for a lower electronic state in our DFT code, 3 runs (76 atoms): 20 to 37 s each on one H100."]}